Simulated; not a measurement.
{"material": "amorphous SiO₂/largely crystalline HfO₂ with an oxide layer of 50% Hg and 50% Sc", "family": "dipole layers between amorphous silica and largely crystalline hafnia", "design": {"dopant": "Sc", "codopant": "Hg", "share": 50}, "added_cations_1e14_per_cm2": {"Hg": 3.63, "Sc": 3.63}, "method": "Learned potentials made this structure. NEP89 quenched the two films, and PET-MAD relaxed them, and then, with every mass set to 25 u, melted the middle of the stack at 5000 K, held it at 3200 K for 4.5 ps, cooled it to 1400 K in 9 ps and then to 100 K, and relaxed it. r²SCAN at 500 eV (PAW, Γ point, dipole correction) then relaxed it for up to 12 steps, towards 0.12 eV/Å. Atoms tagged 0 stayed where the potentials put them, and those tagged 2 moved as one body. The undoped stacks' and crystalline oxides' values were calculated beforehand in the DFT code, with the same PAW files. A threshold shift is the vacuum step of a blank, which is the same stack with a layer of HfO₂, less this stack's.", "check_against_measurements": "This method missed its check: for six elements, differences between mean shifts were 0.32 V off, where 0.25 was allowed and predicting no change gives 0.44. That supports a large change's direction, and not its size. The other quantities are unchecked. No measured shift was compared for Hg. Measured with Sc alone, in other stacks: −0.05 V for a whole film of its oxide, with fixed charge taken out (Adachi et al., ECS Transactions 11(4), 157, 2007).", "limits": "There is no silicon channel, gate metal or fixed charge, and the layer was put at the interface by hand. The potentials have no explicit long-range electrostatics. PET-MAD's energies favour large dipoles more than r²SCAN's do, so it probably exaggerates differences between layers. The slab's free faces can set its gap. The melt's height is fixed by an assumed volume for each oxide, which the added thickness mostly repeats.", "note": "This is one small glass. Its step scatters from glass to glass by 0.6 to 1.2 V, depending on the layer, so only the mean of many is a prediction. A state's shares are as the DFT code divides it among the atoms, and another division would give other shares.", "zero_of_the_shifts": "The blank only adds HfO₂ to HfO₂, which should shift nothing, yet its vacuum step lies 0.26 ± 0.05 V from that of the stack with no layer, for an unknown cause. So the zero of these shifts is unsure by about that much, and those from the blank were mostly more negative than the measured ones.", "r2SCAN": {"vacuum_step_hafnia_less_silica_eV": -1.571, "slab_gap_eV": 1.275, "highest_filled_state_shares": {"O": 0.93, "Si": 0.02, "Hf": 0.0, "Sc": 0.01, "Hg": 0.04}, "lowest_empty_state_shares": {"O": 0.95, "Si": 0.0, "Hf": 0.03, "Sc": 0.02, "Hg": 0.01}, "threshold_shift_V": -0.047, "largest_force_left_eV_per_angstrom": 1.796, "dopants": {"Hg": {"effective_coordination_number": 2.08, "oxygen_bond_angstrom": 2.156, "share_of_its_oxygens_on_Si": 0.88, "share_of_its_oxygens_on_Hf": 0.38}, "Sc": {"effective_coordination_number": 5.13, "oxygen_bond_angstrom": 2.096, "share_of_its_oxygens_on_Si": 0.57, "share_of_its_oxygens_on_Hf": 0.67}}, "Si_O_Si_bridges": 40, "oxygens_on_one_Si": 16, "O_O_bonds": 1}, "structure_from_the_learned_potentials": {"cell_angstrom": [10.5, 10.5, 29.0], "elements": "O O O O O O Si Si O Si Si O Si Si O O O Si O O O O O Si O Si O O O O O O Si O O Si Si Si O Si O O O O Si O O O Si O O Si Si Si O Si O O O Si O Si O O O Si O O O Si O O O Hf O Hf O O Hf O O O O O Hf Hf O O O O O O Hf O Hf O O O O Hf O O O O O O Hf Hf Hf Hf O O Hf O O O Hf Hf O O O Hf O O O Hf Hf Hf O Hf O O O Hf Hf O O Hf O O O O O Hf Sc O Hg Hg O Sc O O O O O Sc Sc O O Hg O Hg", "tags": "010010110101110000001111100001100101110110010101000011100010001111111111211221122212122212112112111122211112121122222122212122222121121112112111111111111111111111", "positions_angstrom": [[6.141, 8.973, 7.55], [10.329, 3.576, 12.014], [9.391, 1.949, 9.31], [10.166, 5.298, 6.504], [1.023, 7.795, 10.112], [6.963, 2.756, 8.663], [8.352, 3.21, 9.404], [10.395, 2.828, 14.652], [1.742, 6.793, 5.732], [4.392, 8.61, 10.713], [8.683, 5.002, 7.11], [8.948, 0.467, 11.393], [9.24, 4.697, 11.71], [5.854, 7.238, 14.85], [5.403, 3.307, 6.705], [3.148, 7.397, 7.909], [1.824, 9.548, 8.233], [3.17, 6.574, 6.504], [3.683, 3.306, 8.683], [4.172, 9.455, 9.3], [5.894, 9.004, 11.192], [10.088, 5.965, 11.158], [8.884, 7.583, 14.607], [3.71, 3.302, 10.382], [4.321, 7.027, 10.367], [0.199, 6.823, 6.255], [8.494, 9.266, 6.826], [4.538, 7.1, 5.776], [6.724, 8.22, 5.255], [1.379, 3.183, 13.888], [4.273, 6.899, 14.75], [7.877, 6.436, 6.889], [0.592, 8.653, 8.82], [1.335, 1.373, 11.955], [10.077, 9.801, 9.304], [9.058, 0.415, 9.796], [0.723, 7.102, 11.554], [9.169, 8.404, 13.254], [7.638, 0.006, 9.065], [7.309, 6.648, 12.168], [1.716, 7.8, 15.152], [3.407, 5.007, 6.756], [8.854, 4.558, 8.684], [0.146, 8.301, 12.586], [5.357, 8.448, 6.193], [2.289, 3.669, 11.128], [4.016, 9.436, 6.536], [5.295, 1.634, 18.659], [8.147, 7.855, 6.044], [7.968, 3.675, 6.425], [6.979, 1.038, 6.717], [7.304, 10.127, 7.538], [1.299, 2.956, 12.208], [5.287, 5.783, 10.147], [8.253, 7.922, 12.0], [4.506, 4.257, 7.672], [0.11, 7.644, 7.657], [5.345, 5.358, 8.585], [8.222, 5.398, 12.79], [3.329, 9.028, 7.984], [9.567, 7.525, 5.276], [6.842, 2.643, 7.053], [8.159, 3.768, 10.892], [7.129, 1.508, 12.86], [3.282, 8.912, 11.824], [8.589, 0.836, 12.935], [4.719, 4.48, 10.896], [3.18, 7.469, 19.772], [6.737, 6.176, 10.74], [1.565, 6.653, 16.206], [9.653, 1.67, 13.793], [4.198, 1.957, 11.075], [10.27, 3.534, 23.743], [3.469, 0.869, 18.553], [10.11, 7.557, 19.305], [10.268, 10.224, 22.218], [5.018, 9.106, 21.93], [6.723, 7.753, 19.647], [4.805, 8.536, 19.45], [5.018, 6.384, 21.731], [5.019, 3.854, 21.921], [6.766, 3.535, 23.74], [1.718, 7.038, 17.846], [8.518, 9.109, 21.925], [4.955, 3.321, 19.613], [6.768, 4.973, 22.211], [10.271, 6.34, 23.683], [10.266, 1.091, 23.695], [4.803, 7.193, 17.795], [1.517, 9.104, 21.926], [10.406, 4.738, 20.143], [3.162, 4.752, 20.12], [1.517, 7.632, 23.315], [1.754, 1.946, 18.149], [3.434, 5.734, 18.371], [8.519, 3.859, 21.929], [3.809, 9.812, 14.329], [9.96, 10.212, 16.087], [7.981, 8.234, 17.512], [4.918, 10.402, 15.923], [5.026, 1.133, 21.734], [8.518, 6.387, 21.728], [3.265, 8.78, 23.745], [5.631, 5.197, 19.054], [3.296, 9.954, 20.09], [3.202, 2.279, 20.075], [6.73, 6.484, 17.992], [1.518, 2.385, 23.319], [8.447, 8.973, 19.337], [5.018, 7.633, 23.318], [2.625, 5.364, 16.147], [9.381, 4.049, 14.809], [10.27, 4.971, 22.212], [3.269, 6.338, 23.687], [1.523, 6.381, 21.729], [10.266, 8.782, 23.742], [3.268, 10.218, 22.217], [0.057, 0.776, 17.574], [6.768, 6.341, 23.686], [6.769, 8.782, 23.743], [8.519, 1.139, 21.734], [1.35, 3.195, 19.771], [1.52, 3.852, 21.925], [3.571, 1.374, 16.419], [3.27, 3.532, 23.742], [3.269, 4.97, 22.212], [8.517, 7.637, 23.313], [5.02, 2.387, 23.316], [3.271, 1.09, 23.686], [8.086, 1.618, 19.743], [1.514, 1.132, 21.737], [7.037, 10.317, 20.136], [4.618, 9.726, 17.825], [6.768, 10.224, 22.219], [10.303, 5.759, 18.426], [10.001, 2.171, 19.301], [1.536, 9.927, 18.093], [8.519, 2.386, 23.32], [0.062, 6.038, 16.318], [6.94, 3.125, 20.088], [6.773, 1.092, 23.694], [10.244, 9.897, 20.127], [3.963, 3.837, 17.749], [1.419, 8.619, 19.535], [8.093, 9.686, 15.996], [8.596, 9.881, 13.691], [5.63, 0.526, 11.185], [5.965, 2.762, 14.037], [1.4, 4.429, 18.163], [8.757, 5.763, 15.483], [6.153, 8.717, 15.373], [8.571, 0.273, 18.172], [0.418, 2.323, 16.107], [6.219, 6.893, 13.3], [6.679, 0.7, 15.757], [2.907, 7.864, 13.573], [2.389, 3.168, 16.646], [8.47, 5.409, 17.685], [1.961, 6.533, 12.379], [4.406, 4.649, 14.773], [6.648, 6.166, 15.835], [2.629, 0.433, 13.146]]}, "structure_after_r2SCAN": {"cell_angstrom": [10.5, 10.5, 29.0], "elements": "O O O O O O Si Si O Si Si O Si Si O O O Si O O O O O Si O Si O O O O O O Si O O Si Si Si O Si O O O O Si O O O Si O O Si Si Si O Si O O O Si O Si O O O Si O O O Si O O O Hf O Hf O O Hf O O O O O Hf Hf O O O O O O Hf O Hf O O O O Hf O O O O O O Hf Hf Hf Hf O O Hf O O O Hf Hf O O O Hf O O O Hf Hf Hf O Hf O O O Hf Hf O O Hf O O O O O Hf Sc O Hg Hg O Sc O O O O O Sc Sc O O Hg O Hg", "tags": "010010110101110000001111100001100101110110010101000011100010001111111111211221122212122212112112111122211112121122222122212122222121121112112111111111111111111111", "positions_angstrom": [[6.141, 8.973, 7.55], [10.331, 3.466, 12.014], [9.391, 1.949, 9.31], [10.166, 5.298, 6.504], [1.018, 7.767, 10.098], [6.963, 2.756, 8.663], [8.349, 3.205, 9.388], [10.334, 2.665, 14.536], [1.742, 6.793, 5.732], [4.427, 8.621, 10.706], [8.683, 5.002, 7.11], [8.966, 0.402, 11.366], [9.265, 4.605, 11.711], [5.789, 7.004, 14.815], [5.403, 3.307, 6.705], [3.148, 7.397, 7.909], [1.824, 9.548, 8.233], [3.17, 6.574, 6.504], [3.683, 3.306, 8.683], [4.172, 9.455, 9.3], [5.914, 9.034, 11.2], [10.127, 5.858, 11.151], [8.842, 7.477, 14.548], [3.698, 3.292, 10.365], [4.34, 7.045, 10.368], [0.199, 6.823, 6.255], [8.494, 9.266, 6.826], [4.538, 7.1, 5.776], [6.724, 8.22, 5.255], [1.347, 3.128, 13.895], [4.214, 6.694, 14.682], [7.877, 6.436, 6.889], [0.592, 8.653, 8.82], [1.455, 1.293, 12.005], [10.077, 9.801, 9.304], [9.058, 0.41, 9.774], [0.738, 7.023, 11.508], [9.164, 8.284, 13.177], [7.638, 0.006, 9.065], [7.311, 6.549, 12.14], [1.628, 7.71, 15.067], [3.407, 5.007, 6.756], [8.854, 4.558, 8.684], [0.15, 8.184, 12.56], [5.357, 8.448, 6.193], [2.262, 3.628, 11.103], [4.016, 9.436, 6.536], [4.945, 1.456, 17.617], [8.147, 7.855, 6.044], [7.968, 3.675, 6.425], [6.979, 1.038, 6.717], [7.304, 10.127, 7.538], [1.329, 2.884, 12.194], [5.267, 5.772, 10.138], [8.261, 7.805, 11.925], [4.506, 4.257, 7.672], [0.11, 7.644, 7.657], [5.345, 5.358, 8.585], [8.249, 5.333, 12.803], [3.329, 9.028, 7.984], [9.567, 7.525, 5.276], [6.842, 2.643, 7.053], [8.161, 3.731, 10.89], [7.14, 1.424, 12.86], [3.344, 8.882, 11.879], [8.562, 0.698, 12.897], [4.651, 4.504, 10.898], [2.979, 7.102, 19.64], [6.736, 6.086, 10.727], [1.379, 6.484, 16.009], [9.716, 1.446, 13.713], [4.22, 1.967, 11.053], [10.134, 3.147, 23.506], [3.221, 0.358, 18.411], [10.015, 7.116, 19.272], [10.132, 9.838, 21.981], [4.883, 8.719, 21.693], [6.659, 7.334, 19.514], [4.735, 8.076, 19.465], [4.882, 5.997, 21.494], [4.883, 3.468, 21.684], [6.631, 3.148, 23.503], [1.494, 6.844, 17.667], [8.382, 8.723, 21.688], [4.837, 3.034, 19.186], [6.632, 4.586, 21.974], [10.135, 5.954, 23.446], [10.13, 0.704, 23.458], [4.744, 6.628, 17.876], [1.382, 8.718, 21.689], [10.295, 4.305, 19.876], [3.109, 4.35, 19.846], [1.382, 7.245, 23.078], [1.75, 1.672, 17.871], [3.035, 5.543, 18.228], [8.384, 3.473, 21.692], [3.923, 9.805, 14.443], [10.048, 9.953, 15.818], [8.05, 7.714, 17.39], [5.143, 10.143, 15.989], [4.89, 0.747, 21.497], [8.383, 6.0, 21.491], [3.13, 8.394, 23.508], [6.129, 4.681, 19.322], [3.122, 9.518, 19.915], [3.246, 1.836, 19.745], [6.712, 6.016, 17.953], [1.383, 1.999, 23.082], [8.373, 8.475, 19.232], [4.882, 7.247, 23.08], [2.428, 5.201, 15.98], [9.234, 3.798, 14.693], [10.135, 4.584, 21.974], [3.133, 5.951, 23.45], [1.387, 5.995, 21.492], [10.131, 8.395, 23.505], [3.132, 9.832, 21.98], [0.032, 0.52, 17.314], [6.632, 5.954, 23.449], [6.633, 8.396, 23.506], [8.384, 0.752, 21.497], [1.237, 2.822, 19.575], [1.384, 3.466, 21.688], [3.81, 1.226, 16.406], [3.134, 3.145, 23.505], [3.134, 4.584, 21.975], [8.382, 7.25, 23.076], [4.884, 2.0, 23.079], [3.135, 0.703, 23.449], [8.112, 1.03, 19.464], [1.379, 0.745, 21.5], [6.934, 9.847, 19.872], [4.633, 9.329, 17.856], [6.633, 9.838, 21.982], [10.131, 5.404, 18.228], [9.99, 1.794, 19.056], [1.439, 9.643, 17.951], [8.383, 2.0, 23.083], [-0.091, 5.814, 16.126], [6.612, 2.159, 19.299], [6.637, 0.705, 23.457], [10.089, 9.552, 19.916], [3.988, 3.855, 17.496], [1.254, 8.267, 19.422], [8.238, 9.279, 15.882], [8.533, 9.725, 13.607], [5.671, 0.565, 11.121], [6.034, 2.486, 14.267], [1.306, 4.151, 17.962], [8.621, 5.549, 15.273], [6.138, 8.433, 15.442], [8.601, -0.236, 17.91], [0.348, 2.156, 15.992], [6.21, 6.821, 13.264], [6.873, 0.422, 15.678], [2.875, 7.732, 13.523], [2.254, 3.098, 16.456], [8.387, 4.954, 17.45], [1.98, 6.442, 12.324], [4.383, 4.431, 14.642], [6.539, 5.874, 15.748], [2.764, 0.388, 13.191]]}, "run_times": ["melt and quench of 2 cells with the learned potential PET-MAD, 64 runs (162 atoms): 2,800 to 8,957 s each on 4 vCPUs (AMD EPYC, Intel Xeon).", "r²SCAN relaxation, 122 runs (162 atoms): 133 to 1,452 s each on 16 vCPUs (AMD EPYC, Intel Xeon).", "HSE06 single point, 2 runs (162 atoms): 422 to 810 s each on 16 vCPUs (AMD EPYC, Intel Xeon)."]}